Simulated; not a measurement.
{"reaction": "SiMe3(hmds) → SiMe3 + hmds", "what": "Loss of hmds from (bis(trimethylsilyl)amino)trimethylsilane as a radical, in the gas", "ligands": {"Me": "methyl", "hmds": "bis(trimethylsilyl)amido"}, "about": "Each species is calculated as one uncharged molecule in vacuum, in its lowest form found, whatever its form in a real solid, liquid or vapour. Molecules are chosen to fill series, and some have never been made.", "series": ["Loss of hmds from MMe3(hmds) as a radical, in the gas", "Loss of X from SiMe3X as a radical, in the gas", "Loss of hmds from Si(hmds)Z3 as a radical, in the gas"], "method": {"program": "The DFT code, in Gaussian basis sets, with all electrons and scalar relativity (X2C).", "structures": "Shapes, conformers and spins were searched with the learned potential OrbMol-v2. The lowest few of each spin were then relaxed in PBE0-D3(BJ), which also gave the harmonic vibrations. That used x2c-TZVPPall on C and H, and the energies' basis on other atoms.", "energies": "Single points on those structures, each with a search for lower electronic states, in x2c-TZVPPall (quadruple zeta from K on) with added diffuse functions, and with no counterpoise correction. Open shells are unrestricted, and so is a singlet where that lowers it. Each species has the spin that is lowest in ωB97M-V, which is the main method. ωB97M(2) is a double hybrid.", "CCSD(T)": "On restricted Hartree–Fock orbitals, in x2c-TZVPPall, plus MP2's change on going to x2c-QZVPPall with added diffuse functions. Hf to Hg instead have cc-pwCVTZ-PP and cc-pwCVQZ-PP, with core potentials. The valence is correlated, with any shells just under it, and the rest is frozen. It isn't extrapolated to a complete basis.", "thermal_terms": "An ideal gas at 1 bar, of rigid rotors with PBE0-D3(BJ)'s unscaled harmonic vibrations. The entropy of modes under about 100 cm⁻¹ is damped by Grimme's formula. Only one conformer counts, so entropies and free energies of floppy molecules are rough. All the methods share these terms, and the spin–orbit shift.", "charges_and_bond_orders": "Intrinsic charges and spin populations come from the DFT code's own form of intrinsic atomic orbitals, and bond orders are Wiberg–Mayer indices in similar orbitals.", "spin_orbit_coupling": "Only degenerate radicals' first-order lowering is counted, from their PBE0 orbitals, or for a free atom from the DFT code's built-in PBE atom."}, "check_against_measurements": "This reaction counts as unchecked, as the check had too few cases like it. On 36 measured main-group bond enthalpies (nearly all to H, halogens or alkyls, and none of them to Ga or In), ωB97M-V is off by a mean of 10 kJ/mol (3.1%), and passes the marks that were set beforehand.", "check_of_the_search": "Of 139 random reactions that were searched again, with 2.5 times the effort and other random starts, 0 of 263 species and 2 of 32 saddles came out over 4 kJ/mol lower. The largest fall in a barrier was 41 kJ/mol (13%). The reaction enthalpies moved by a mean of 0.1 kJ/mol (0.04%). That leaves out 1 whose repeat hadn't ended.", "products_less_reactants": {"enthalpy_at_298_K_kJ_per_mol": {"ωB97M-V": 465.5, "PBE0-D3(BJ)": 434.9, "r²SCAN-D4": 417.7, "ωB97M(2)": 462.8, "CCSD(T)": 460.4}, "agreement": "The 5 values agree on its sign. They span 48 kJ/mol, or 10% of ωB97M-V's.", "its_parts_kJ_per_mol": {"ωB97M-V electronic energy": 478.8, "spin–orbit shift": 0.0, "PBE0-D3(BJ) zero-point energy": -17.7, "heating to 298 K": 4.4}, "PBE0-D3(BJ)_entropy_at_298_K_J_per_mol_K": 235, "ωB97M-V_Gibbs_energy_at_1_bar_kJ_per_mol": {"298 K": 395, "500 K": 347, "700 K": 300}, "D3(BJ)_dispersion's_part_of_PBE0's_value_kJ_per_mol": 38.3}, "the_broken_bond_in_PBE0-D3(BJ)": {"ligand": "hmds", "distances_Å": {"Si–N": 1.753}, "bond_order": 0.84, "relaxed_force_constant_N_per_m": 346, "ligand's_intrinsic_charge_e": -0.37, "ligand's_Bader_charge_e": -0.78, "electronic_energy_to_part_the_unrelaxed_fragments_kJ_per_mol": 476, "their_relaxation_afterwards_kJ_per_mol": {"the rest": -6, "the ligand": -22}}, "ceilings_on_the_rate": {"method": "A rough ceiling, as no path was searched: the equilibrium constant, times the rate at which the two products would rejoin if every collision of hard spheres 5 Å across did so, and at most kT/h. A barrier to rejoining, a change of spin or the need to line up makes the real rate lower, perhaps by powers of ten. It's the forward rate alone, in the high-pressure limit, so a small molecule at a reactor's pressure can be far slower, and a surface far faster. The rates aren't checked against measurements, and an error of 10 kJ/mol changes one 8-fold at 300 °C. The methods share their entropies, whose error can be tenfold too, and isn't in the spread.", "200 °C": {"log10_of_the_rate_per_s": {"ωB97M-V": -29.3, "PBE0-D3(BJ)": -25.9, "r²SCAN-D4": -24.0, "ωB97M(2)": -29.0, "CCSD(T)": -28.7}, "spread_across_methods_in_powers_of_ten": 5.3, "in_ωB97M-V": {"set_by": "the products' parting", "ΔH_kJ_per_mol": 464, "log10_of_the_prefactor_of_exp(−ΔH/RT)_per_s": 22.0}}, "300 °C": {"log10_of_the_rate_per_s": {"ωB97M-V": -20.4, "PBE0-D3(BJ)": -17.6, "r²SCAN-D4": -16.0, "ωB97M(2)": -20.1, "CCSD(T)": -19.9}, "spread_across_methods_in_powers_of_ten": 4.4, "in_ωB97M-V": {"set_by": "the products' parting", "ΔH_kJ_per_mol": 464, "log10_of_the_prefactor_of_exp(−ΔH/RT)_per_s": 21.9}}, "400 °C": {"log10_of_the_rate_per_s": {"ωB97M-V": -14.1, "PBE0-D3(BJ)": -11.7, "r²SCAN-D4": -10.4, "ωB97M(2)": -13.9, "CCSD(T)": -13.7}, "spread_across_methods_in_powers_of_ten": 3.7, "in_ωB97M-V": {"set_by": "the products' parting", "ΔH_kJ_per_mol": 462, "log10_of_the_prefactor_of_exp(−ΔH/RT)_per_s": 21.8}}}, "species": [{"species": "SiMe3(hmds)", "name": "(bis(trimethylsilyl)amino)trimethylsilane", "formula": "C9H27NSi3", "spin": "singlet", "starts_relaxed": {"by the learned potential": 32, "by DFT, until clearly higher": 2}, "in_PBE0-D3(BJ)": {"bonds_to_the_centre": [{"ligand": "Me", "count": 3, "distances_Å": {"Si–C": 1.877}, "bond_order": 0.86, "relaxed_force_constant_N_per_m": 277, "ligand's_intrinsic_charge_e": -0.31}, {"ligand": "hmds", "count": 1, "distances_Å": {"Si–N": 1.753}, "bond_order": 0.84, "relaxed_force_constant_N_per_m": 346, "ligand's_intrinsic_charge_e": -0.37}], "angles_degrees": {"C–Si–C": [104, 106, 111], "C–Si–N": [110, 112, 113]}, "centre's_charge_e": {"intrinsic": 1.27, "Bader": 2.92}, "dipole_moment_D": 0.02, "highest_filled_level_eV": -6.81, "orbital_gap_eV": 6.5, "zero_point_energy_kJ_per_mol": 897.5, "entropy_at_298_K_J_per_mol_K": 630, "strongest_harmonic_infrared_bands_[cm⁻¹,km/mol]": [[836, 208], [866, 230], [945, 1234], [1273, 170], [1282, 195]], "atoms_Å": "Si 0.000 0.000 0.000; C -0.962 -0.785 -1.407; H -2.021 -0.526 -1.343; H -0.585 -0.419 -2.366; H -0.885 -1.874 -1.418; C -0.244 1.853 -0.166; H 0.204 2.298 -1.054; H 0.119 2.392 0.711; H -1.324 2.018 -0.227; C -0.783 -0.422 1.652; H -1.683 0.186 1.780; H -0.102 -0.182 2.471; H -1.074 -1.467 1.747; C 4.608 -0.043 -0.733; Si 2.862 0.645 -0.739; C 2.986 2.223 0.268; C 2.454 1.033 -2.529; N 1.686 -0.475 -0.077; Si 2.105 -2.172 0.065; C 0.720 -3.206 0.795; C 2.467 -2.896 -1.628; C 3.551 -2.452 1.227; H 4.724 -1.006 -1.229; H 5.225 0.680 -1.275; H 5.011 -0.123 0.277; H 2.983 1.996 1.336; H 3.935 2.714 0.036; H 2.188 2.936 0.070; H 2.524 0.125 -3.133; H 3.159 1.762 -2.936; H 1.448 1.436 -2.657; H -0.236 -3.125 0.277; H 0.560 -2.987 1.851; H 1.043 -4.249 0.722; H 3.259 -2.364 -2.157; H 2.767 -3.943 -1.544; H 1.570 -2.854 -2.251; H 3.444 -1.838 2.124; H 3.551 -3.499 1.541; H 4.521 -2.240 0.783"}}, {"species": "SiMe3", "name": "trimethylsilicon", "formula": "C3H9Si", "spin": "doublet", "⟨S²⟩_in_ωB97M-V": 0.751, "starts_relaxed": {"by the learned potential": 16, "by DFT, until clearly higher": 1}, "in_PBE0-D3(BJ)": {"bonds_to_the_centre": [{"ligand": "Me", "count": 3, "distances_Å": {"Si–C": 1.879}, "bond_order": 0.93, "relaxed_force_constant_N_per_m": 273, "ligand's_intrinsic_charge_e": -0.28}], "angles_degrees": {"C–Si–C": [110]}, "centre's_charge_e": {"intrinsic": 0.85, "Bader": 2.1}, "centre's_intrinsic_spin_population": 0.89, "dipole_moment_D": 0.73, "highest_filled_level_eV": -5.2, "orbital_gap_eV": 3.71, "zero_point_energy_kJ_per_mol": 287.4, "entropy_at_298_K_J_per_mol_K": 337, "strongest_harmonic_infrared_bands_[cm⁻¹,km/mol]": [[725, 30], [860, 192], [1261, 46], [3029, 30], [3112, 22]], "atoms_Å": "Si 0.000 0.000 0.000; C 0.054 0.152 1.872; H -0.564 -0.611 2.349; H 1.072 0.048 2.250; H -0.323 1.133 2.182; C 1.090 1.308 -0.794; H 0.731 2.309 -0.529; H 1.080 1.225 -1.882; H 2.124 1.222 -0.457; C -1.767 0.159 -0.618; H -2.412 -0.603 -0.177; H -2.173 1.140 -0.350; H -1.819 0.059 -1.704"}}, {"species": "hmds", "name": "bis(trimethylsilyl)aminyl radical", "formula": "C6H18NSi2", "smiles": "C[Si](C)(C)[N][Si](C)(C)C", "spin": "doublet", "⟨S²⟩_in_ωB97M-V": 0.754}], "run_times": ["search over shapes, conformers and spins, with the learned potential OrbMol-v2, 3 runs (13 to 40 atoms): 18 to 125 s each on 4 vCPUs (AMD EPYC, Intel Xeon).", "PBE0-D3(BJ) relaxations and vibrations, in the DFT code (40 atoms): 440 s on 16 vCPUs (Intel Xeon).", "single points in four functionals, with PBE0's charges and bond orders, in the DFT code (40 atoms): 250 s on 16 vCPUs (AMD EPYC).", "PBE0-D3(BJ) relaxations and vibrations, in the DFT code (13 atoms): 30 s on 4 vCPUs (AMD EPYC).", "single points in four functionals, with PBE0's charges and bond orders, in the DFT code (13 atoms): 47 s on 4 vCPUs (AMD EPYC).", "PBE0-D3(BJ) relaxations and vibrations, in the DFT code (27 atoms): 251 s on 8 vCPUs (AMD EPYC).", "single points in four functionals, with PBE0's charges and bond orders, in the DFT code (27 atoms): 218 s on 8 vCPUs (AMD EPYC).", "CCSD(T) in a triple-zeta basis, and MP2 in a quadruple-zeta one, in the DFT code, 2 runs (27 to 40 atoms): 76 to 80 s each on one H200.", "CCSD(T) in a triple-zeta basis, and MP2 in a quadruple-zeta one, in the DFT code (13 atoms): 43 s on 16 vCPUs (AMD EPYC).", "PBE0-D3(BJ) single points of the two unrelaxed fragments, in the DFT code (27 atoms): 13 s on 16 vCPUs (AMD EPYC)."]}